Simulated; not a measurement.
{"material": "LaSc₀.₂₅In₀.₇₅O₃/BaSn₀.₅Ge₀.₅O₃ on LaSc₀.₂₅In₀.₇₅O₃(001)", "family": "junctions of perovskite oxides", "design": {"substrate": "LaSc0.25In0.75O3", "face": "001", "first": "LaSc0.25In0.75O3", "second": "BaSn0.5Ge0.5O3"}, "junction": "LaSc₀.₂₅In₀.₇₅O₃/BaSn₀.₅Ge₀.₅O₃ on LaSc₀.₂₅In₀.₇₅O₃(001)", "structure": "perovskite", "substrate": "LaSc₀.₂₅In₀.₇₅O₃", "face": "(001)", "method": {"program": "dft", "version": "0.2.0 for most permittivities and relaxations of superlattices", "settings": "PAW at 520 eV. Each layer is relaxed in r²SCAN as a strained bulk crystal. Its band edges are those of a dielectric-dependent hybrid, which is PBE0 with its share of exact exchange set once to the inverse of the layer's electronic permittivity in r²SCAN. r²SCAN adds the shifts from a finer k-mesh and from spin–orbit coupling. The potentials at the atoms of an r²SCAN superlattice line up the two layers, whose middles are held while the interfaces relax, and the barriers are the mean of its two interfaces'."}, "check_against_measurements": {"summary": "The barrier for holes was compared with five measured junctions (Schafranek et al., 2011; Treske et al., 2015; Baniecki et al., 2017; Kim et al., 2019; Hoffmann et al., 2026), which are too few for a verdict. Two of the five are photoemission values that their authors think 0.3 and 0.4 eV too small, and two more junctions were left out since laboratories disagree. Its mean error was 0.58 eV in a value, more than the measured values' mean size of 0.34 eV, and 0.43 eV in a change between two junctions, which beats predicting no change (0.73 eV) only through one of the five. Two barriers calculated as 1.1 eV were measured as 0.16 and 0.30 eV, and one calculated as −0.54 eV as 0.15 eV. HSE06, which hadn't been chosen beforehand, did better on the same five, with 0.37 eV in a value and 0.16 eV in a change. The barrier for electrons did worse than predicting no change, with a mean error of 1.2 eV on six junctions, whose values were derived from valence offsets and gaps, or from tunnelling fits that their authors call underestimates (Kim et al., 2017 and 2019; Cho et al., 2021). Alloys and the gaps are unchecked.", "properties": {"barrier for holes": {"bar": "missed, with too few cases, an error in a change of 0.43 eV, against a bar of 0.35 and 0.73 for predicting no change, and an error in a value of 0.58 eV, against a bar of 0.17", "least_change_taken_as_resolved": "0.75 eV"}}, "failed": {"barrier for electrons": "an error in a change of 0.83 eV, against a bar of 0.13 and 0.27 for predicting no change"}}, "warnings": "An alloy is one small ordered cell, the interfaces are undoped, and the atoms don't vibrate. Whether a layer could be grown, or would relax its strain, separate or take another structure, is untested. Each bulk layer keeps a centre of inversion, so a ferroelectric is calculated unpolarised. The superlattice's free planes can polarise. In five junctions with a titanate, barring their moves in the plane changed the r²SCAN line-up by up to 0.05 eV. Relaxed in the DFT code's r²SCAN, eleven alloys' lattice constants lay from 0.1% below to 0.8% above the interpolated ones, so an alloy's strains can be out by that much. Two B cations in equal amounts are in rock-salt order, whose gap may be far from a random alloy's. The layers share an AO plane at one interface and a BO₂ plane at the other, and the barriers are the mean of the two. Those planes leave no charge even where the cations' valences differ, so any electron gas is left out.", "definitions": "The barrier for electrons is the second layer's conduction edge less the first's, and that for holes is the first's valence edge less the second's. Of the four methods, the last is the result, and the only one that the check against measurements speaks of. The substrate only sets the lattice in the plane. Strain is positive under tension, against a lattice that in an alloy is interpolated linearly between calculated ones.", "barriers_from_the_first_layer_into_the_second_eV": {"r²SCAN": {"electrons": -3.825, "holes": 0.179}, "HSE06": {"electrons": -3.917, "holes": 0.379}, "dielectric-dependent hybrid": {"electrons": -4.023, "holes": 0.195}, "that hybrid with spin–orbit coupling": {"electrons": -4.023, "holes": 0.198}}, "calculated_alignment": "staggered (type II)", "layers": [{"material": "LaSc₀.₂₅In₀.₇₅O₃", "is_an_ordered_model_of_an_alloy": true, "strains_along_the_cell_vectors_in_the_plane_percent": [0.0, 0.0], "principal_strains_in_the_plane_percent": [0.0, 0.0], "strain_along_the_growth_percent": -0.02, "mean_bonds_A": {"In–O": 2.166, "Sc–O": 2.113}, "mean_B_O_B_angles_degrees": {"in the plane": 146.2, "across the plane": 143.6}, "electronic_permittivity_r2scan": 4.49, "share_of_exact_exchange": 0.222, "orbitals_of_the_edges_r2scan": {"valence": {"O 2p": 0.926, "In 4d": 0.055, "La 5d": 0.008, "La 4f": 0.008}, "conduction": {"O 2s": 0.233, "O 2p": 0.151, "In 5s": 0.308, "Sc 4s": 0.016, "La 5s": 0.021, "La 6s": 0.223, "La 5d": 0.009, "La 4f": 0.03}}, "gap_eV": {"r²SCAN": 4.107, "HSE06": 4.959, "dielectric-dependent hybrid": 5.433, "that hybrid with spin–orbit coupling": 5.433}, "structure_before_relaxing_A": {"symbols": ["O", "O", "O", "O", "O", "O", "O", "O", "O", "O", "O", "O", "In", "In", "In", "Sc", "La", "La", "La", "La"], "cell": [[5.812, 0.0, 0.0], [0.0, 5.812, 0.0], [0.0, 0.0, 8.22]], "positions": [[1.3077, 1.5983, -0.205485], [4.2137, 1.3077, 0.205485], [1.5983, 4.5043, -0.205485], [4.5043, 4.2137, 0.205485], [0.290621, 0.0, 2.055], [2.615379, 2.906, 2.055], [1.3077, 1.5983, 4.315485], [4.2137, 1.3077, 3.904515], [1.5983, 4.5043, 4.315485], [4.5043, 4.2137, 3.904515], [-0.290621, 0.0, 6.165], [3.196621, 2.906, 6.165], [0.0, 0.0, 0.0], [2.906, 2.906, 0.0], [0.0, 0.0, 4.11], [2.906, 2.906, 4.11], [2.906, 0.0, 2.055], [0.0, 2.906, 2.055], [2.906, 0.0, 6.165], [0.0, 2.906, 6.165]]}, "structure_after_relaxing_A": {"symbols": ["O", "O", "O", "O", "O", "O", "O", "O", "O", "O", "O", "O", "In", "In", "In", "Sc", "La", "La", "La", "La"], "cell": [[5.812, 0.0, 0.0], [0.0, 5.812, 0.0], [0.000669, -0.008532, 8.218072]], "positions": [[1.156881, 1.740606, 7.717512], [4.061783, 1.157827, 0.488512], [1.750886, 4.645641, 7.729559], [4.655788, 4.062862, 0.500559], [0.645587, 0.23479, 2.057434], [2.283894, 3.131298, 2.093549], [1.205578, 1.747999, 4.56171], [4.062163, 1.196818, 3.643322], [1.750505, 4.60665, 4.57475], [4.607091, 4.055469, 3.656362], [5.167081, -0.243322, 6.160637], [3.528775, 2.67217, 6.124522], [-0.0, 0.0, -0.0], [2.906, 2.906, -0.0], [0.000334, -0.004266, 4.109036], [2.906334, 2.901734, 4.109036], [2.982206, -0.268828, 2.069669], [-0.061891, 2.641555, 2.076787], [2.830462, 0.260296, 6.148403], [0.06256, 3.161913, 6.141285]]}}, {"material": "BaSn₀.₅Ge₀.₅O₃", "is_an_ordered_model_of_an_alloy": true, "strains_along_the_cell_vectors_in_the_plane_percent": [2.11, 2.11], "principal_strains_in_the_plane_percent": [2.11, 2.11], "strain_along_the_growth_percent": -1.84, "mean_bonds_A": {"Sn–O": 2.1, "Ge–O": 1.956}, "mean_B_O_B_angles_degrees": {"in the plane": 180.0, "across the plane": 180.0}, "electronic_permittivity_r2scan": 5.06, "share_of_exact_exchange": 0.197, "orbitals_of_the_edges_r2scan": {"valence": {"O 2p": 0.998}, "conduction": {"O 2s": 0.244, "O 2p": 0.01, "Sn 5s": 0.402, "Ge 4s": 0.318, "Ba 6s": 0.022}}, "gap_eV": {"r²SCAN": 0.462, "HSE06": 1.421, "dielectric-dependent hybrid": 1.605, "that hybrid with spin–orbit coupling": 1.608}, "structure_before_relaxing_A": {"symbols": ["O", "O", "O", "O", "O", "O", "O", "O", "O", "O", "O", "O", "Sn", "Ge", "Ge", "Sn", "Ba", "Ba", "Ba", "Ba"], "cell": [[5.812, 0.0, 0.0], [0.0, 5.812, 0.0], [0.0, 0.0, 7.948872]], "positions": [[1.3077, 1.5983, -0.198739], [4.2137, 1.3077, 0.198739], [1.5983, 4.5043, -0.198739], [4.5043, 4.2137, 0.198739], [0.290575, 0.0, 1.987218], [2.615425, 2.906, 1.987218], [1.3077, 1.5983, 4.173175], [4.2137, 1.3077, 3.775697], [1.5983, 4.5043, 4.173175], [4.5043, 4.2137, 3.775697], [-0.290575, 0.0, 5.961654], [3.196575, 2.906, 5.961654], [0.0, 0.0, 0.0], [2.906, 2.906, 0.0], [0.0, 0.0, 3.974436], [2.906, 2.906, 3.974436], [2.906, 0.0, 1.987218], [0.0, 2.906, 1.987218], [2.906, 0.0, 5.961654], [0.0, 2.906, 5.961654]]}, "structure_after_relaxing_A": {"symbols": ["O", "O", "O", "O", "O", "O", "O", "O", "O", "O", "O", "O", "Sn", "Ge", "Ge", "Sn", "Ba", "Ba", "Ba", "Ba"], "cell": [[5.812, 0.0, 0.0], [0.0, 5.812, 0.0], [4.5e-05, 0.0, 7.900822]], "positions": [[1.496424, 1.496467, 7.900883], [4.315573, 1.496305, -3.3e-05], [1.496472, 4.315695, 7.900855], [4.315621, 4.315533, -6.1e-05], [-7e-05, 7e-05, 2.069004], [2.906092, 2.90607, 1.881407], [1.409595, 1.409695, 3.950378], [4.402402, 1.409533, 3.950472], [1.409643, 4.402467, 3.95035], [4.40245, 4.402305, 3.950444], [5.812115, -7e-05, 5.831818], [2.905953, 2.90593, 6.019415], [-0.0, 0.0, -0.0], [2.906, 2.906, -0.0], [2.3e-05, 0.0, 3.950411], [2.906023, 2.906, 3.950411], [2.905996, -1.3e-05, 1.975226], [2.7e-05, 2.905987, 1.975185], [2.90605, 1.3e-05, 5.925596], [1.8e-05, 2.906013, 5.925637]]}}], "superlattice": {"thicknesses_A": {"BaSn₀.₅Ge₀.₅O₃": 21.7, "LaSc₀.₂₅In₀.₇₅O₃": 26.7}, "atoms_held": [1, 3, 6, 8, 11, 14, 17, 20, 23, 26, 29, 31, 34, 36, 39, 42, 45, 48, 51, 53, 56, 59, 63, 66, 70, 73, 76, 79, 82, 85, 89, 92, 95, 98, 102, 105, 108, 111, 115, 118], "structure_before_relaxing_A": {"symbols": ["O", "O", "O", "O", "O", "O", "O", "O", "O", "O", "O", "O", "O", "O", "O", "O", "O", "O", "O", "O", "O", "O", "O", "O", "O", "O", "O", "O", "O", "O", "O", "O", "O", "Sn", "Sn", "Sn", "Ge", "Ge", "Ge", "Ge", "Ge", "Sn", "Sn", "Sn", "Ba", "Ba", "Ba", "Ba", "Ba", "Ba", "Ba", "Ba", "Ba", "Ba", "Ba", "O", "O", "O", "O", "O", "O", "O", "O", "O", "O", "O", "O", "O", "O", "O", "O", "O", "O", "O", "O", "O", "O", "O", "O", "O", "O", "O", "O", "O", "O", "O", "O", "O", "O", "O", "O", "O", "O", "O", "In", "In", "In", "In", "In", "In", "In", "In", "In", "In", "Sc", "Sc", "Sc", "La", "La", "La", "La", "La", "La", "La", "La", "La", "La", "La", "La", "La"], "cell": [[5.812, 0.0, 0.0], [0.0, 5.812, 0.0], [0.002298, -0.027729, 48.435994]], "positions": [[1.496379, 1.496467, 6.1e-05], [1.496424, 1.496467, 7.900883], [1.496469, 1.496467, 15.801705], [4.315618, 1.496305, 7.900789], [4.315663, 1.496305, 15.801611], [1.496427, 4.315695, 3.3e-05], [1.496472, 4.315695, 7.900855], [1.496517, 4.315695, 15.801677], [4.315666, 4.315533, 7.900761], [4.315711, 4.315533, 15.801583], [5.81193, 7e-05, 2.069004], [5.811975, 7e-05, 9.969826], [5.81202, 7e-05, 17.870648], [2.906092, 2.90607, 1.881407], [2.906137, 2.90607, 9.782229], [2.906182, 2.90607, 17.683051], [1.409595, 1.409695, 3.950378], [1.40964, 1.409695, 11.8512], [1.409685, 1.409695, 19.752022], [4.402402, 1.409533, 3.950472], [4.402447, 1.409533, 11.851294], [4.402492, 1.409533, 19.752116], [1.409643, 4.402467, 3.95035], [1.409688, 4.402467, 11.851172], [1.409733, 4.402467, 19.751994], [4.40245, 4.402305, 3.950444], [4.402495, 4.402305, 11.851266], [4.40254, 4.402305, 19.752088], [5.812115, -7e-05, 5.831818], [5.81216, -7e-05, 13.73264], [2.905953, 2.90593, 6.019415], [2.905998, 2.90593, 13.920237], [2.906043, 2.90593, 21.821059], [-0.0, 0.0, 0.0], [5.812045, 0.0, 7.900822], [5.81209, 0.0, 15.801644], [2.906045, 2.906, 7.900822], [2.90609, 2.906, 15.801644], [5.812023, 0.0, 3.950411], [5.812068, 0.0, 11.851233], [5.812113, 0.0, 19.752055], [2.906023, 2.906, 3.950411], [2.906068, 2.906, 11.851233], [2.906113, 2.906, 19.752055], [2.905996, -1.3e-05, 1.975226], [2.906041, -1.3e-05, 9.876048], [2.906086, -1.3e-05, 17.77687], [5.812027, 2.905987, 1.975185], [5.812072, 2.905987, 9.876007], [5.812117, 2.905987, 17.776829], [2.90605, 1.3e-05, 5.925596], [2.906095, 1.3e-05, 13.826418], [5.812018, 2.906013, 5.925637], [5.812063, 2.906013, 13.826459], [5.812108, 2.906013, 21.727281], [1.156503, 1.747005, 23.281219], [1.157172, 1.738473, 31.499291], [1.157841, 1.729941, 39.717363], [4.062074, 1.155694, 24.270291], [4.062743, 1.147162, 32.488363], [4.063412, 1.13863, 40.706435], [4.061783, 1.157827, 0.488512], [1.750508, 4.65204, 23.293266], [1.751177, 4.643508, 31.511338], [1.751846, 4.634976, 39.72941], [4.656079, 4.060729, 24.282338], [4.656748, 4.052197, 32.50041], [4.657417, 4.043665, 40.718482], [4.655788, 4.062862, 0.500559], [0.645878, 0.232657, 25.839213], [0.646547, 0.224125, 34.057285], [0.647216, 0.215593, 42.275357], [2.284185, 3.129165, 25.875328], [2.284854, 3.120633, 34.0934], [2.285523, 3.112101, 42.311472], [1.205869, 1.745866, 28.343489], [1.206538, 1.737334, 36.561561], [1.207207, 1.728802, 44.779633], [4.062454, 1.194685, 27.425101], [4.063123, 1.186153, 35.643173], [4.063792, 1.177621, 43.861245], [1.750796, 4.604517, 28.356529], [1.751465, 4.595985, 36.574601], [1.752134, 4.587453, 44.792673], [4.607382, 4.053336, 27.438141], [4.608051, 4.044804, 35.656213], [4.60872, 4.036272, 43.874285], [5.166703, 5.575077, 21.724344], [5.167372, 5.566545, 29.942416], [5.168041, 5.558013, 38.160488], [5.16871, 5.549481, 46.37856], [3.529066, 2.670037, 29.906301], [3.529735, 2.661505, 38.124373], [3.530404, 2.652973, 46.342445], [5.812291, -0.002133, 23.781779], [5.81296, -0.010665, 31.999851], [5.813629, -0.019197, 40.217923], [2.906291, 2.903867, 23.781779], [2.90696, 2.895335, 31.999851], [2.907629, 2.886803, 40.217923], [2.906, 2.906, 0.0], [5.812625, -0.006399, 27.890815], [5.813294, -0.014931, 36.108887], [5.813963, -0.023463, 44.326959], [2.906625, 2.899601, 27.890815], [2.907294, 2.891069, 36.108887], [2.907963, 2.882537, 44.326959], [2.982497, 5.541039, 25.851448], [2.983166, 5.532507, 34.06952], [2.983835, 5.523975, 42.287592], [5.7504, 2.639422, 25.858566], [5.751069, 2.63089, 34.076638], [5.751738, 2.622358, 42.29471], [2.830084, 0.266695, 21.71211], [2.830753, 0.258163, 29.930182], [2.831422, 0.249631, 38.148254], [2.832091, 0.241099, 46.366326], [0.062851, 3.15978, 29.923064], [0.06352, 3.151248, 38.141136], [0.064189, 3.142716, 46.359208]]}, "structure_after_relaxing_A": {"symbols": ["O", "O", "O", "O", "O", "O", "O", "O", "O", "O", "O", "O", "O", "O", "O", "O", "O", "O", "O", "O", "O", "O", "O", "O", "O", "O", "O", "O", "O", "O", "O", "O", "O", "Sn", "Sn", "Sn", "Ge", "Ge", "Ge", "Ge", "Ge", "Sn", "Sn", "Sn", "Ba", "Ba", "Ba", "Ba", "Ba", "Ba", "Ba", "Ba", "Ba", "Ba", "Ba", "O", "O", "O", "O", "O", "O", "O", "O", "O", "O", "O", "O", "O", "O", "O", "O", "O", "O", "O", "O", "O", "O", "O", "O", "O", "O", "O", "O", "O", "O", "O", "O", "O", "O", "O", "O", "O", "O", "O", "In", "In", "In", "In", "In", "In", "In", "In", "In", "In", "Sc", "Sc", "Sc", "La", "La", "La", "La", "La", "La", "La", "La", "La", "La", "La", "La", "La"], "cell": [[5.812, 0.0, 0.0], [0.0, 5.812, 0.0], [0.002298, -0.027729, 48.435994]], "positions": [[1.197168, 1.626704, -0.480463], [1.496424, 1.496467, 7.900883], [1.483159, 1.505727, 15.790979], [4.315618, 1.496305, 7.900789], [4.309763, 1.502877, 15.834018], [1.609061, 4.62952, -0.477675], [1.496472, 4.315695, 7.900855], [1.489221, 4.318076, 15.770232], [4.315666, 4.315533, 7.900761], [4.309244, 4.313581, 15.820465], [5.944378, 0.011106, 2.044408], [5.811975, 7e-05, 9.969826], [5.890563, -0.043618, 17.868497], [2.751012, 2.918626, 1.99562], [2.906137, 2.90607, 9.782229], [2.827117, 2.928264, 17.673891], [1.415113, 1.373013, 4.02329], [1.40964, 1.409695, 11.8512], [1.433426, 1.352483, 19.856717], [4.415874, 1.398249, 3.922946], [4.402447, 1.409533, 11.851294], [4.402416, 1.415607, 19.601012], [1.38076, 4.394163, 4.021315], [1.409688, 4.402467, 11.851172], [1.44166, 4.447733, 19.913259], [4.409254, 4.409058, 3.920208], [4.402495, 4.402305, 11.851266], [4.326125, 4.466148, 19.719459], [5.77137, -0.003785, 5.855324], [5.81216, -7e-05, 13.73264], [2.924687, 2.90533, 6.028503], [2.905998, 2.90593, 13.920237], [3.099473, 2.656093, 21.688279], [-0.045895, 0.021094, -0.081998], [5.812045, 0.0, 7.900822], [5.807096, 0.002555, 15.800394], [2.906045, 2.906, 7.900822], [2.884765, 2.915173, 15.791708], [5.842082, -0.011616, 3.959179], [5.812068, 0.0, 11.851233], [5.766851, 0.03716, 19.758459], [2.893216, 2.896023, 3.984523], [2.906068, 2.906, 11.851233], [2.910391, 2.930251, 19.721585], [2.915543, -0.029188, 2.030641], [2.906041, -1.3e-05, 9.876048], [2.886787, 0.009099, 17.758952], [5.80407, 2.871961, 2.029929], [5.812072, 2.905987, 9.876007], [5.801997, 2.919602, 17.770392], [2.91385, -0.005659, 5.938612], [2.906095, 1.3e-05, 13.826418], [5.804743, 2.901399, 5.938117], [5.812063, 2.906013, 13.826459], [5.824752, 2.961237, 21.75448], [1.134844, 1.775255, 23.674901], [1.157172, 1.738473, 31.499291], [1.157395, 1.736444, 39.710717], [4.067321, 1.089255, 24.052065], [4.062743, 1.147162, 32.488363], [4.071092, 1.154699, 40.699245], [4.118314, 1.163107, 0.026172], [1.914655, 4.752523, 23.370993], [1.751177, 4.643508, 31.511338], [1.751972, 4.641802, 39.721235], [4.689192, 4.046837, 24.207026], [4.656748, 4.052197, 32.50041], [4.651281, 4.059189, 40.712023], [4.680861, 4.125099, 0.026135], [0.637418, 0.149407, 25.882529], [0.646547, 0.224125, 34.057285], [0.652759, 0.226141, 42.234823], [2.342147, 3.173406, 25.914338], [2.284854, 3.120633, 34.0934], [2.281106, 3.122602, 42.268705], [1.224351, 1.743973, 28.329226], [1.206538, 1.737334, 36.561561], [1.182295, 1.757523, 44.714315], [4.085148, 1.205111, 27.375962], [4.063123, 1.186153, 35.643173], [4.046878, 1.162007, 43.857841], [1.757658, 4.590879, 28.399987], [1.751465, 4.595985, 36.574601], [1.777366, 4.617066, 44.728027], [4.633004, 4.047306, 27.450048], [4.608051, 4.044804, 35.656213], [4.63098, 4.024219, 43.878736], [5.506604, 5.853489, 21.588532], [5.165822, 5.572164, 29.94894], [5.168041, 5.558013, 38.160488], [5.280529, 5.631151, 46.313042], [3.548405, 2.659896, 29.914525], [3.529735, 2.661505, 38.124373], [3.430769, 2.703321, 46.247526], [5.899736, -0.045737, 23.801008], [5.81296, -0.010665, 31.999851], [5.812292, -0.012585, 40.196522], [2.897234, 2.886065, 23.844191], [2.90696, 2.895335, 31.999851], [2.908934, 2.894169, 40.196247], [2.931484, 2.948106, -0.109015], [5.817478, -0.013816, 27.907089], [5.813294, -0.014931, 36.108887], [5.839134, -0.020089, 44.26336], [2.944927, 2.915107, 27.905437], [2.907294, 2.891069, 36.108887], [2.877019, 2.890499, 44.267018], [3.000774, 5.562415, 25.80034], [2.983166, 5.532507, 34.06952], [2.985849, 5.530088, 42.26073], [5.818775, 2.621274, 25.856427], [5.751069, 2.63089, 34.076638], [5.750181, 2.626379, 42.26688], [2.963198, 0.1416, 21.691178], [2.831544, 0.258001, 29.931424], [2.831422, 0.249631, 38.148254], [2.872912, 0.240007, 46.315168], [0.083009, 3.161986, 29.911255], [0.06352, 3.151248, 38.141136], [-0.003271, 3.120815, 46.309699]]}}, "run_times": ["r²SCAN relaxation of a strained layer in the DFT code, 4 runs (20 atoms): 61 to 96 s each on 16 vCPUs (Intel Xeon).", "r²SCAN bands and permittivity of a strained layer in the DFT code, 2 runs (20 atoms): 158 to 198 s each on 16 vCPUs (Intel Xeon).", "r²SCAN, HSE06, dielectric-dependent hybrid and spin–orbit levels of a strained layer in the DFT code, 2 runs (20 atoms): 202 to 297 s each on 16 vCPUs (AMD EPYC, Intel Xeon).", "r²SCAN relaxation of the superlattice (120 atoms): 522 s on 16 vCPUs (Intel Xeon)."]}